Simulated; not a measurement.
{"defect": "Y in place of Si", "place": "3.9 Å from the electrode's outer plane at interface 1, in the amorphous SiO₂", "stack": "amorphous SiO₂ between Mo(110) electrodes with 1.8 more O per nm²", "series": ["Y in place of the oxide's cation, in a stack of amorphous SiO₂ between Mo(110) electrodes with 1.8 more O per nm², by its depth", "Impurities in place of the oxide's cation at interface 1, in a stack of amorphous SiO₂ between Mo(110) electrodes with 1.8 more O per nm², by the element", "Y in place of the oxide's cation at the interface, for amorphous SiO₂ between electrodes, by the electrode"], "model": "The clean cell has 210 atoms and an area of 112 Å², with sides of 10.3 and 10.9 Å. It repeats the electrode and the oxide with no vacuum, so it's a shorted capacitor with two interfaces, whose outer planes of metal are 19.5 Å apart. The electrode is 5 atomic planes of bcc Mo(110). It has r²SCAN's lattice. The oxide has 2 O atoms beyond its formula for each interface. The learned potential PET-MAD melted the oxide and cooled it over 19 ps to its bulk's density, with springs that kept the electrode whole, the silica fully bonded and the layers from mixing. r²SCAN took the lowest of 2 such stacks, tried 14 local disturbances on it (none of the last round lowered it by over 0.06 eV), and relaxed its atoms and period. It is one model, and a real interface has many structures. A barrier comes from a straight line through the oxide's inner potentials, extended towards the metal, though in a glass they can bend. ", "method": "Plane-wave PAW DFT, with waves that fade out about a cutoff of 510 eV and end at 561, a shifted 2×2×1 k-mesh and 0.2 eV of Gaussian smearing, extrapolated to none. The meta-GGA r²SCAN relaxed all the atoms. The screened hybrid HSE06, the meta-GGA LAK and the GGA PBEsol are single points on its structures. Each functional's last run had a search for lower electronic states, and a free spin unless a note says otherwise. A hybrid gives the oxide the widest gap of these, and is the least suited to the metal. The learned potential PET-MAD relaxed 12 starts at this site. r²SCAN relaxed 3 of the resulting forms. Before r²SCAN's lowest form was chosen, another learned potential relaxed 64 distortions of the best so far, and r²SCAN relaxed 2 of the new forms that it gave. The lattice is the clean stack's. Every formation energy includes r²SCAN's step to a 4×4×1 mesh, which is −0.02 eV. The oxide's band edges are its bulk's in the same functional, lined up by the potential at its inner atoms. A glass's lie in the tails of its bands. The cell is neutral, so any charge on the defect comes from the electrodes, whose Fermi level sets it. Every value is for this cell's 8.9 × 10¹³ defects per cm², with no correction to a lone defect. Inside the oxide that density favours smaller charges, lowers a positive defect's levels and raises a negative one's. No value has vibrations or temperature.", "known_errors": "Against 10 measured barriers for electrons, in stacks with stoichiometric interfaces, HSE06 was 1.34 eV off on average (42% of their size), mostly too low. That failed our check, as it did no better between like cases than predicting no change. Against 8 measured barriers for electrons, in stacks with oxidised interfaces, HSE06 was 0.80 eV off on average (25% of their size), mostly too low. That failed our check, as it did no better between like cases than predicting no change. A defect's shift of the barrier had the measured sign in 9 of 9 cases in HSE06, as a median over sites, though 7 of those medians were under 0.1 eV. No formation energy or size of a shift was checked. Where this model's barriers differ from a real gate's, a defect inside the oxide can take another charge there, and its energy differs by about its charge times that. In r²SCAN, doubling the cell's area (at one k-point) lowered the formation energies of charged defects inside the oxide by 0.07 to 0.21 eV in HfO₂ (four cases, averaging 3.5% of their mean size) and by 0.4 to 0.5 eV in SiO₂ (three, 23%). It moved two in amorphous Al₂O₃ by −0.1 and +0.7 eV, the second of which had rebuilt the small cell's glass, and two at an interface by up to 0.06 eV. A harder search, from other random starts, agreed within 0.02 eV in 22 of 23 sampled cases, and lowered one O vacancy in a glass by 1.4 eV (23%). Both used only PET-MAD. Further starts from another learned potential lowered 5 of 50 cases by over 0.1 eV, by a median of 0.4 eV (19%) and up to 4.8, and the method says whether this case had those. No search annealed, so a lower form can still be missed, above all in a glass.", "notes": ["In r²SCAN the bonding also changed over 5 Å from the defect (Mo7–O154 and Mo11–O122), which is particular to this model, and the bands' shifts include that dipole. Atoms there moved by up to 0.9 Å, so in another cell the energy could differ by half an eV or more."], "conventions": "A formation energy exchanges atoms with hcp Y and Si. A solid element has its r²SCAN structure and no spin, and a hybrid's energy for a metal is a doubtful zero. Edges and peaks count from the Fermi level, and the near atoms' places from the defect, with z rising through the oxide from interface 1 to 2. The barrier runs from the Fermi level to the oxide's conduction edge. The bands' shift fades towards a far electrode because the two are shorted. The barrier's shift follows that of the bands back to the nearer interface, and a positive one raises the electrode's effective work function. A peak is one in the density of Kohn–Sham states on the oxide's atoms near the defect, between −5 and +2.8 eV, and isn't a charge transition level. An orbital of both spins that lay wholly on those atoms would count as two states.", "the_site_in_the_clean_stack_in_r²SCAN": [{"atom": "Si175", "bonds_angstrom": ["O 1.63", "O 1.63", "O 1.66", "O 1.68"], "bader_charge": 3.31}], "electron_barrier_of_the_clean_interface_eV": {"HSE06": 3.04, "LAK": 2.46, "r²SCAN": 2.7, "PBEsol": 2.35}, "agreement_of_the_functionals": {"formation_energy": "the same sign in all, with a spread of 1.00 eV, or 25% of its mean size", "shift_of_the_barrier": "the same sign in all, with a spread of 0.04 eV, or 9% of its mean size"}, "relaxed_structure": {"r²SCAN": {"bonds_angstrom": {"Y211": {"O108": 2.09, "O190": 2.09, "O191": 2.1, "O106": 2.58, "O193": 2.68}}, "new_bonds_between_host_atoms_angstrom": {"Mo7–O154": 2.27, "Mo11–O122": 2.48, "Mo76–O193": 2.07, "O106–Si171": 1.63}, "broken_bonds_angstrom": {"O108–Si171": 3.42}, "largest_move_of_a_host_atom_angstrom": {"within 5 Å": 1.59, "beyond": 0.86}, "near_atoms_angstrom": {"Y211": [0.0, 0.0, 0.0], "O108": [-0.74, 0.24, 1.93], "O190": [-0.76, 1.88, -0.51], "O191": [1.96, 0.73, 0.2], "O106": [1.53, -1.37, 1.56], "O193": [0.66, -0.52, -2.55], "Si150": [2.76, -0.41, 0.94], "O139": [-2.24, -2.05, 0.72], "Si161": [-1.51, 2.29, -1.83], "Si116": [-0.78, 0.96, 3.33], "O152": [3.39, -1.4, -0.18], "O185": [-3.82, 0.02, 0.06], "O201": [-0.3, -3.79, 0.56], "Si171": [1.32, -2.32, 2.87], "Mo72": [-0.4, 0.82, -3.84], "O110": [-3.17, 2.02, -1.55], "Si96": [-3.73, -1.38, 0.86]}}}, "other_minima_without_the_electronic_search": {"r²SCAN": [{"eV_higher": 0.89, "bonded_to": "five O"}, {"eV_higher": 1.42, "bonded_to": "four O"}]}, "electrons": {"HSE06": {"oxide_edges_nearest_the_defect_in_the_clean_stack_eV": {"valence": -4.45, "conduction": 3.02}, "those_edges_as_the_layer_of_defects_shifts_them_eV": {"valence": -4.37, "conduction": 3.11}, "peaks_that_it_adds_in_that_gap": [{"eV": -3.86, "state": "filled", "states_on_the_near_atoms": 5.9, "mostly_on": ["O108", "O191", "O190"]}], "bader_electrons_gained_by_the_electrode": -0.43, "bader_charges": {"Y211": 2.29, "O108": -1.57, "O190": -1.56, "O191": -1.54, "O106": -1.68, "O193": -1.26}, "their_changes_from_the_clean_stack": {"O108": 0.09, "O190": 0.11, "O191": 0.11, "O106": -0.03, "O193": 0.25}, "spin_on_the_near_atoms_muB": 0.0, "shift_of_the_oxide's_bands_eV_by_distance_from_that_interface": {"4 Å": 0.08, "8 Å": 0.24, "10 Å": 0.2, "13 Å": 0.08, "16 Å": 0.03}}, "LAK": {"oxide_edges_nearest_the_defect_in_the_clean_stack_eV": {"valence": -3.78, "conduction": 2.44}, "those_edges_as_the_layer_of_defects_shifts_them_eV": {"valence": -3.69, "conduction": 2.53}, "peaks_that_it_adds_in_that_gap": [{"eV": -3.23, "state": "filled", "states_on_the_near_atoms": 6.2, "mostly_on": ["O108", "O191", "O190"]}], "bader_electrons_gained_by_the_electrode": -0.44, "bader_charges": {"Y211": 2.28, "O108": -1.58, "O190": -1.56, "O191": -1.55, "O106": -1.7, "O193": -1.27}, "their_changes_from_the_clean_stack": {"O108": 0.1, "O190": 0.13, "O191": 0.13, "O106": -0.03, "O193": 0.25}, "spin_on_the_near_atoms_muB": 0.0, "shift_of_the_oxide's_bands_eV_by_distance_from_that_interface": {"4 Å": 0.09, "8 Å": 0.24, "10 Å": 0.2, "13 Å": 0.08, "16 Å": 0.03}}, "r²SCAN": {"oxide_edges_nearest_the_defect_in_the_clean_stack_eV": {"valence": -3.68, "conduction": 2.69}, "those_edges_as_the_layer_of_defects_shifts_them_eV": {"valence": -3.59, "conduction": 2.77}, "peaks_that_it_adds_in_that_gap": [{"eV": -3.14, "state": "filled", "states_on_the_near_atoms": 6.1, "mostly_on": ["O108", "O191"]}], "bader_charges": {"Y211": 2.27, "O108": -1.57, "O190": -1.55, "O191": -1.54, "O106": -1.69, "O193": -1.24}, "their_changes_from_the_clean_stack": {"O108": 0.1, "O190": 0.13, "O191": 0.13, "O106": -0.03, "O193": 0.26}, "spin_on_the_near_atoms_muB": 0.0, "shift_of_the_oxide's_bands_eV_by_distance_from_that_interface": {"4 Å": 0.08, "8 Å": 0.24, "10 Å": 0.2, "13 Å": 0.08, "16 Å": 0.03}}, "PBEsol": {"oxide_edges_nearest_the_defect_in_the_clean_stack_eV": {"valence": -3.3, "conduction": 2.33}, "those_edges_as_the_layer_of_defects_shifts_them_eV": {"valence": -3.22, "conduction": 2.41}, "peaks_that_it_adds_in_that_gap": [{"eV": -2.81, "state": "filled", "states_on_the_near_atoms": 5.3, "mostly_on": ["O108", "O191", "O190"]}], "bader_electrons_gained_by_the_electrode": -0.39, "bader_charges": {"Y211": 2.19, "O108": -1.51, "O190": -1.5, "O191": -1.48, "O106": -1.64, "O193": -1.18}, "their_changes_from_the_clean_stack": {"O108": 0.11, "O190": 0.13, "O191": 0.13, "O106": -0.04, "O193": 0.26}, "spin_on_the_near_atoms_muB": 0.0, "shift_of_the_oxide's_bands_eV_by_distance_from_that_interface": {"4 Å": 0.07, "8 Å": 0.23, "10 Å": 0.18, "13 Å": 0.07, "16 Å": 0.02}}}, "run_times": ["search of the defect's forms with the learned potential PET-MAD (210 atoms): 163 s on 16 vCPUs (Intel Xeon).", "relaxation with r²SCAN, 7 runs (210 atoms): 91 to 1,310 s each on 16 vCPUs (AMD EPYC, AMD EPYC 9R45, Intel Xeon, Intel Xeon 6975P-C).", "single point with r²SCAN, 3 runs (210 atoms): 262 to 538 s each on 16 vCPUs (AMD EPYC).", "relaxations with a learned potential, and not DFT (210 atoms): 12 s on one shared H100.", "single point with r²SCAN (210 atoms): 25 s on one H100.", "single point with HSE06 (210 atoms): 191 s on one H200.", "single point with HSE06 (210 atoms): 157 s on one H100.", "single point with LAK, 2 runs (210 atoms): 1,260 to 1,283 s each on 16 vCPUs (AMD EPYC, Intel Xeon).", "single point with PBEsol, 2 runs (210 atoms): 340 to 437 s each on 16 vCPUs (AMD EPYC, Intel Xeon)."]}